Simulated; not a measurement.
{"formula": "BiSbTe3", "space_group": "P2_1/m", "property": "infrared spectrum", "method": {"name": "r²SCAN+rVV10, from the harmonic vibrations at Γ and the Born charges, with the response to a field in r²SCAN", "program": "dft", "known_error": "In our tests of r²SCAN on 200 measured infrared and Raman lines of 41 crystals, half of the frequencies were within 1.6% and nine in ten within 7%, soft ones worst, but no intensity was compared with a measurement."}, "notes": ["By symmetry, the optical modes are 10Ag + 5Bg, seen in Raman spectra alone; and 4Au + 8Bu, seen in infrared spectra alone.", "The lines are at their harmonic, transverse frequencies. Stability away from Γ wasn't calculated. Intensities are areas, averaged over directions and for a mole of the formula as it's written. A relative one has the largest as 100, and is null where symmetry forbids the line. Brackets give the direction of the field that is absorbed. Only the main shares of the kinetic energy are given. A line with no motion named may still stretch bonds.", "The remaining notes are on the crystal's structure and ground state.", "The ground state's two gaps alone don't show whether spin–orbit coupling has inverted the bands.", "Without spin–orbit coupling, the gap in r²SCAN+rVV10 of a compound of Pb, Bi or Po can be far wider than the real one, as it is in PbTe and Bi₂Te₃.", "With spin–orbit coupling a gap in r²SCAN+rVV10 is usually too narrow, unless the bands are inverted, so it needn't be nearer the real one than the gap without."], "caution": "Some of these results are doubtful; see the notes after them.", "values": {"infrared_active_lines": 12, "strongest_line_cm-1": 68, "its_intensity_km_per_mol": 1071, "total_intensity_km_per_mol": 2480, "highest_polar_longitudinal_frequency_cm-1": 171, "lines": [{"frequency_cm-1": 29, "symmetry": "Ag", "relative_intensity": null, "raman_active": true, "kinetic_energy": "Bi 51%, Te 41%"}, {"frequency_cm-1": 32, "symmetry": "Au (∥ b)", "relative_intensity": 2, "raman_active": false, "kinetic_energy": "Sb 38%, Bi 32%, Te 30%"}, {"frequency_cm-1": 37, "symmetry": "Bu (⊥ b)", "relative_intensity": 7, "raman_active": false, "kinetic_energy": "Te 42%, Bi 35%, Sb 23%"}, {"frequency_cm-1": 39, "symmetry": "Bg", "relative_intensity": null, "raman_active": true, "kinetic_energy": "Bi 58%, Te 30%"}, {"frequency_cm-1": 50, "symmetry": "Bu (⊥ b)", "relative_intensity": 27, "raman_active": false, "kinetic_energy": "Te 45%, Bi 40%, Sb 16%"}, {"frequency_cm-1": 56, "symmetry": "Ag", "relative_intensity": null, "raman_active": true, "kinetic_energy": "Te 50%, Sb 37%"}, {"frequency_cm-1": 58, "symmetry": "Bg", "relative_intensity": null, "raman_active": true, "kinetic_energy": "Sb 46%, Te 37%, Bi 17%"}, {"frequency_cm-1": 63, "symmetry": "Ag", "relative_intensity": null, "raman_active": true, "kinetic_energy": "Te 54%, Bi 33%"}, {"frequency_cm-1": 68, "symmetry": "Au (∥ b)", "relative_intensity": 100, "raman_active": false, "kinetic_energy": "Te 55%, Sb 24%, Bi 21%", "motion": "stretches Sb–Te and Bi–Te"}, {"frequency_cm-1": 69, "symmetry": "Bg", "relative_intensity": null, "raman_active": true, "kinetic_energy": "Te 67%, Sb 24%", "motion": "stretches Sb–Te and Bi–Te"}, {"frequency_cm-1": 74, "symmetry": "Ag", "relative_intensity": null, "raman_active": true, "kinetic_energy": "Te 47%, Sb 36%, Bi 17%", "motion": "stretches Sb–Te"}, {"frequency_cm-1": 86, "symmetry": "Bu (⊥ b)", "relative_intensity": 27, "raman_active": false, "kinetic_energy": "Te 59%, Sb 41%", "motion": "stretches Sb–Te"}, {"frequency_cm-1": 87, "symmetry": "Ag", "relative_intensity": null, "raman_active": true, "kinetic_energy": "Te 70%, Bi 22%", "motion": "stretches Bi–Te"}, {"frequency_cm-1": 93, "symmetry": "Ag", "relative_intensity": null, "raman_active": true, "kinetic_energy": "Te 78%", "motion": "stretches Sb–Te"}, {"frequency_cm-1": 94, "symmetry": "Bu (⊥ b)", "relative_intensity": 33, "raman_active": false, "kinetic_energy": "Te 79%", "motion": "stretches Bi–Te"}, {"frequency_cm-1": 95, "symmetry": "Au (∥ b)", "relative_intensity": 0, "raman_active": false, "kinetic_energy": "Te 73%, Bi 17%", "motion": "stretches Bi–Te"}, {"frequency_cm-1": 97, "symmetry": "Bg", "relative_intensity": null, "raman_active": true, "kinetic_energy": "Te 71%, Bi 16%", "motion": "stretches Bi–Te and Sb–Te"}, {"frequency_cm-1": 103, "symmetry": "Au (∥ b)", "relative_intensity": 7, "raman_active": false, "kinetic_energy": "Te 89%"}, {"frequency_cm-1": 103, "symmetry": "Bg", "relative_intensity": null, "raman_active": true, "kinetic_energy": "Te 96%"}, {"frequency_cm-1": 107, "symmetry": "Ag", "relative_intensity": null, "raman_active": true, "kinetic_energy": "Te 84%", "motion": "stretches Sb–Te and Bi–Te"}, {"frequency_cm-1": 109, "symmetry": "Bu (⊥ b)", "relative_intensity": 3, "raman_active": false, "kinetic_energy": "Te 91%"}, {"frequency_cm-1": 111, "symmetry": "Bu (⊥ b)", "relative_intensity": 17, "raman_active": false, "kinetic_energy": "Te 89%", "motion": "stretches Sb–Te and Bi–Te"}, {"frequency_cm-1": 118, "symmetry": "Ag", "relative_intensity": null, "raman_active": true, "kinetic_energy": "Te 93%", "motion": "stretches Bi–Te and Sb–Te"}, {"frequency_cm-1": 137, "symmetry": "Ag", "relative_intensity": null, "raman_active": true, "kinetic_energy": "Te 55%, Bi 41%", "motion": "stretches Bi–Te"}, {"frequency_cm-1": 139, "symmetry": "Bu (⊥ b)", "relative_intensity": 4, "raman_active": false, "kinetic_energy": "Te 57%, Bi 42%", "motion": "stretches Bi–Te"}, {"frequency_cm-1": 150, "symmetry": "Ag", "relative_intensity": null, "raman_active": true, "kinetic_energy": "Sb 66%, Te 27%", "motion": "stretches Sb–Te"}, {"frequency_cm-1": 166, "symmetry": "Bu (⊥ b)", "relative_intensity": 7, "raman_active": false, "kinetic_energy": "Sb 65%, Te 30%", "motion": "stretches Sb–Te"}]}, "structure": {"cell": {"a": 7.435, "b": 4.305, "c": 11.295, "beta": 100.95}, "sites": [["Bi", "2e", 0.1388, 0.25, 0.1425], ["Sb", "2e", 0.2649, 0.25, 0.5002], ["Te", "2e", 0.5365, 0.25, 0.3373], ["Te", "2e", 0.7418, 0.25, 0.0193], ["Te", "2e", 0.9635, 0.25, 0.6655]], "relaxed_in": "r²SCAN+rVV10", "starting_structure": "a calculated one from the Alexandria database"}, "ground_state": {"method": "r²SCAN+rVV10", "program": "dft", "energy_above_hull_meV_per_atom": 40, "magnetic_order": "none"}, "notes_on_the_results": {"notes": ["The Born charges, as means over directions and each element's atoms, are 5.39 for Bi, 5.70 for Sb and −3.70 for Te.", "Spin–orbit coupling more than halves the gap in r²SCAN+rVV10, so these values, which leave it out, may be far off.", "The remaining notes are on the crystal's structure and ground state.", "Another structure of this formula, one from the Materials Project in space group R3m, lies 34 meV per atom below the crystal."]}, "run_times": {"this_property": ["r²SCAN+rVV10 finite-difference Γ-point phonons with their ground state (10 atoms, 120 k-points): 2.7 min on 16 vCPUs (AMD EPYC).", "r²SCAN DFPT permittivity and Born charges with their ground state (10 atoms, 120 k-points, further k-points of its own for the field's response): 2.1 min on 16 vCPUs (AMD EPYC).", "Together these used 76 vCPU-minutes."]}}